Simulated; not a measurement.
{"formula": "SrCu3Fe4O12", "space_group": "Im-3", "property": "relaxed structure and formation energy", "method": {"name": "r²SCAN", "program": "dft", "known_error": "On oxides and halides in our tests, it missed measured formation enthalpies by 0.07 eV per atom and volumes by 1% on average. Its competing phases and elements may have used any of our builds. Put on one zero, their energies agreed within 0.13 meV per atom in nine of ten, but about one magnetic run in fifty ended in another state."}, "notes": ["A learned potential took the relaxation's first steps, and DFT finished it. No distortion of lower symmetry was looked for, except any that an order of spins or orbitals brings, so the crystal may be unstable against one.", "The hull is built from a list of measured and predicted phases of these elements, in the same method. Most of those were relaxed by a learned potential and then loosely by DFT, which in a few left the potential's cell as it was.", "In our tests the cohesive energies of 22 transition metals missed by 0.4 eV per atom on average, and a compound carries its elements' errors in proportion.", "The states at the Fermi level are averaged over about 0.1 eV.", "Our list of phases has no other structure of this formula, so none was compared.", "r²SCAN binds monovalent Cu in oxides too weakly against divalent Cu and the metal, by about 0.1 eV for each Cu atom in our test against measurement. So it makes Cu₂O unstable against CuO and Cu, though the real one is stable.", "Without a U, r²SCAN can turn an insulating oxide or halide with moments into a metal.", "r²SCAN can give a metal moments that are too large, or that the real one lacks, and can choose the wrong order."], "caution": "Some of these results are doubtful; see the notes after them.", "values": {"formation_energy_eV_per_atom": -1.444, "energy_above_hull_meV_per_atom": 11, "cohesive_energy_eV_per_atom": 4.76, "band_gap_eV": 0.0, "states_at_fermi_level_per_eV_per_atom": 0.14, "unenhanced_sommerfeld_coefficient_mJ_per_K2_per_mol_of_atoms": 0.33, "density_g_per_cm3": 5.97, "volume_Å3_per_atom": 9.65, "magnetic_order": "ferrimagnetic", "kind_of_order_is_decided_in_this_method": true, "net_moment_μB_per_formula_unit": 13.04, "dimensions_of_bonding": 3, "is_polar": false, "nearest_neighbours_Å": {"Cu–O": 1.93, "Fe–O": 1.93, "Sr–O": 2.6}, "neighbours": {"Sr": "12 O at 2.60 Å [SrO₁₂ icosahedron]", "Cu": "8 O (4 at 1.93 and 4 at 2.71 Å) [CuO₄ square, angles 87 to 93°; 4 more O at 3.22 Å]", "Fe": "6 O at 1.93 Å [FeO₆ octahedron]", "O": "2 Cu at 1.93 and 2.71 Å, 2 Fe at 1.93 Å and 1 Sr at 2.60 Å"}, "shortest_distances_of_other_pairs_Å": {"Sr–Fe": 3.15, "Cu–Fe": 3.15, "Sr–Cu": 3.64, "Cu–Cu": 3.64, "Fe–Fe": 3.64}, "lowest_mixture_of_other_formulas": [{"formula": "SrFe2O6", "space_group": "P-31m", "share_of_atoms": 0.45, "formation_energy_eV_per_atom": -1.781, "structure_is_by_analogy": true}, {"formula": "CuO", "space_group": "C2/c", "share_of_atoms": 0.3, "formation_energy_eV_per_atom": -0.771, "structure_is_from": "the Materials Project"}, {"formula": "Fe2O3", "space_group": "R-3c", "share_of_atoms": 0.25, "formation_energy_eV_per_atom": -1.688, "structure_is_from": "the Materials Project"}], "energy_above_that_mixture_meV_per_atom": 11}, "structure": {"cell": {"a": 7.28}, "sites": [["Sr", "2a", 0, 0, 0], ["Cu", "6b", 0, 0.5, 0.5], ["Fe", "8c", 0.25, 0.25, 0.25], ["O", "24g", 0, 0.1817, 0.3078]], "relaxed_in": "r²SCAN", "before_relaxation": {"source": "a calculated one from the Materials Project", "space_group": "Im-3", "cell": {"a": 7.473}, "sites": [["Sr", "2a", 0, 0, 0], ["Cu", "6b", 0, 0.5, 0.5], ["Fe", "8c", 0.25, 0.25, 0.25], ["O", "24g", 0, 0.1702, 0.3152]]}}, "notes_on_the_results": {"notes": ["In r²SCAN+U the crystal comes out antiferromagnetic instead.", "Through its 12 O, Sr shares faces with 8 Fe, edges with 6 Cu, and corners with 12 Cu. Through its 8 O, Cu shares edges with 2 Sr, 4 Cu and 8 Fe, and corners with 4 Sr. Through its 6 O, Fe shares faces with 2 Sr, edges with 6 Cu, and corners with 6 Fe (Fe–O–Fe 141°).", "The formation energy is relative to fcc Sr (ferromagnetic in r²SCAN, unlike the real metal; the moments lower that metal by about 8 meV per Sr atom), fcc Cu, ferromagnetic bcc Fe and O₂ molecules.", "The relaxed crystal is itself among the listed phases, one from the Materials Project, and the Materials Project or the COD lists a sample in its space group."]}, "run_times": {"relaxation_and_ground_state": ["r²SCAN single point, 7 runs: from 11 s (20 atoms, 6×6×6 k-mesh, spin-polarised, light settings) to 3.6 min (40 atoms, 108 k-points, spin-polarised, light settings) on 4 vCPUs, summing to 6.5 min.", "r²SCAN single point, 5 runs (spin-polarised): from 9 s (20 atoms, 8×8×8 k-mesh) to 73 s (40 atoms, 256 k-points) on 16 vCPUs, summing to 2.3 min.", "r²SCAN single point, 2 runs (40 atoms, 108 k-points, spin-polarised, light settings): 5 to 7 s each on one H100 GPU.", "r²SCAN relaxation, 2 runs (spin-polarised): 6 s (20 atoms, 6×6×6 k-mesh, 7 steps) and 13 s (40 atoms, 100 k-points, 10 steps) on one H100 GPU.", "r²SCAN single point with band energies (20 atoms, 8×8×8 k-mesh, bands at 90 k-points, spin-polarised): 3 s on one H100 GPU.", "Together these used 63 vCPU-minutes and 34 s of an H100."]}}